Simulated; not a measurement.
{"formula": "BaTaO2N", "space_group": "P4/mmm", "property": "large polarons", "method": {"name": "r²SCAN, by Fröhlich's model and Feynman's solution of it, from the band masses, the Born charges and the vibrations at Γ", "program": "dft", "known_error": "In our tests on six simple semiconductors and halides, the electrons' coupling lay within 20% of the value that follows from measurements in five (listed by Devreese, arXiv:cond-mat/0004497) and was half of it in CuCl (whose measured phonon we took from memory), and holes, edges of d or f bands and compounds of Pb, Bi or Po weren't tested."}, "notes": ["Spin–orbit coupling is left out. Where an edge is made of the levels of Ta, other than s levels, it can change that carrier's mass severalfold, and the other values change with the mass.", "Masses are in electron masses, at the polar phonons' energy from each band edge, and α is the Fröhlich coupling. The model leaves out short-range forces, which can trap a carrier whatever its α."], "caution": "Some of these results are doubtful; see the notes after them.", "values": {"electron_frohlich_coupling": null, "electron_polaron_binding_meV": null, "electron_polaron_mass_m_e": null, "hole_frohlich_coupling": null, "hole_polaron_binding_meV": null, "hole_polaron_mass_m_e": null, "mean_longitudinal_polar_phonon_meV": null}, "structure": {"cell": {"a": 4.101, "c": 4.104}, "sites": [["Ba", "1a", 0, 0, 0], ["Ta", "1d", 0.5, 0.5, 0.5], ["O", "2e", 0, 0.5, 0.5], ["N", "1c", 0.5, 0.5, 0]], "relaxed_in": "r²SCAN", "starting_structure": "a calculated one from the Materials Project"}, "ground_state": {"method": "r²SCAN", "program": "dft", "energy_above_hull_meV_per_atom": 76, "magnetic_order": "none"}, "notes_on_the_results": {"notes": ["A vibration at Γ is imaginary, at 312i cm⁻¹, so the crystal would distort. That vibration's kinetic energy is 46% N, 31% O and 23% Ta.", "ε∞ is 8.12. What follows is for the undistorted crystal, and leaves out any vibration that stays imaginary with the long wave's own field. By the others, 1/ε∞ − 1/ε₀, as a mean over directions, is 0.149. The longitudinal polar modes that screen most lie between 53 and 90 meV. Of all this, only ε∞ counts as a value.", "Electrons, at Γ: the conductivity mass is 0.44, and α uses ⟨√m⟩² = 0.54. Summed over the polar modes, α is 1.48, and with a mean phonon of 71 meV the length √(ħ/2mω) is 10.0 Å. The polaron is bound by 107 meV, and its mass is 0.65. With the band's anisotropy, the coupling is taken to add to the polaron's mass as α = 2.01 would in a round band. By direction and band, the masses run from about 0.28 to 3.0 or more, so one mass stands for them only roughly. None of these numbers for the electrons counts as a value, since the crystal would distort.", "Holes, at Γ: the conductivity mass is 0.34, and α uses ⟨√m⟩² = 0.46. Summed over the polar modes, α is 1.49, and with a mean phonon of 70 meV the length √(ħ/2mω) is 10.8 Å. The polaron is bound by 107 meV, and its mass is 0.49. With the band's anisotropy, the coupling is taken to add to the polaron's mass as α = 1.91 would in a round band. By direction and band, the masses run from about 0.14 to 1.2 or more, so one mass stands for them only roughly. None of these numbers for the holes counts as a value, since the crystal would distort.", "With so narrow a calculated gap, ε∞ and a light band's mass can be far off, and the polarons' values with them.", "The remaining notes are on the crystal's structure and ground state.", "The crystal lies 76 meV per atom above another structure of this formula, one from our own calculations in space group P3_121.", "At its size, the gap in r²SCAN is typically 20 to 40% too narrow, by our tests, and can be under half the real one."]}, "run_times": {"this_property": ["r²SCAN DFPT Γ-point phonons, permittivity and Born charges with their ground state (5 atoms, 588 k-points, 3,211-point k-mesh for the density and further k-points of its own for the field's response): 19 s on 16 vCPUs (AMD EPYC).", "r²SCAN single point with band energies (5 atoms, 320 k-points, bands at 49 k-points): 7 s on 4 vCPUs (AMD EPYC).", "Together these used 5.5 vCPU-minutes."]}}